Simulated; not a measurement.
{"title": "CH₃F breaking its C–F bond, on bare In₀.₅Ga₀.₅As(110)", "sort": "an etchant's dissociation", "process": "chemical etching, by neutral molecules or atoms in a vacuum, with no ions, light or solvent", "equation": "the surface + CH₃F(g) → CH₃ (on 1 As) + F (on 1 Ga)", "notation": "A star marks an atom that is bound to the rest of the solid, a dot a dangling bond, and (g) one molecule or atom in the gas.", "surface": "bare In₀.₅Ga₀.₅As(110).", "molecules": ["CH₃F, fluoromethane"], "series": [{"series": "A molecule breaks one of its bonds on a bare surface (the surface: bare In₀.₅Ga₀.₅As(110))", "what_changes": "the etchant", "here": "CH₃F"}, {"series": "A molecule breaks one of its bonds on a bare surface (the etchant: CH₃F)", "what_changes": "the surface and its site", "here": "bare In₀.₅Ga₀.₅As(110)"}], "method": {"slab": "The slab was cut from the bulk crystal, with 5 atomic layers and a bare, relaxed back. The lowest 2 are held. For this record DFT relaxed all but the 24 held atoms of the slab's 60 (Ga₁₅In₁₅As₃₀), in a periodic cell of 10.16 by 14.35 Å at 90° (1.46 nm²) that is 25 Å high. The cell's sides and the held atoms' places were set beforehand, with our DFT code, another plane-wave PAW code.", "dft": "Plane-wave PAW DFT in VASP 6.6.1, with a cutoff of 500 eV, a 2×2 mesh of k-points shifted from Γ by 0.5 and 0.5 of a step, Gaussian smearing of 0.01 eV and a dipole correction. Each gas is one molecule in a box, at the same cutoff. The PAW datasets are VASP's As_GW, As_d, C_GW_new, F_GW_new, Ga_d, H_GW and In_d, whose projectors are applied in real space on slabs. Of an element's two, the one with the d shell as valence is for its atoms in the bonds that the search named, those that leave, those bound to N, O or F before the step, and a gas's. Structures were converged on r²SCAN+rVV10's own forces, to 0.045 eV/Å unless a doubt says otherwise, by our optimiser, in which a learned potential only chooses the next point. Each energy is then a single point from a fresh start, with its total moment held at a whole number. Where a closed shell on a slab had orbitals that polarise easily, or a narrow gap, a start with opposed moments was tried too, and a triplet if that won, if the gap was narrow or, in r²SCAN+rVV10, if one atom had filled and empty levels close together. A molecule with a small gap was tried at other total moments. Other methods began from r²SCAN+rVV10's moments, and on a slab kept an open shell's total. The lowest state is given, and that search can miss a lower one. The values in HSE06-D3(BJ), rev-vdW-DF2 and RPBE are such single points on r²SCAN+rVV10's structures, and not those methods' own minima or saddles. RPBE has no dispersion term, so can put a state that dispersion binds, as it does a large adsorbed molecule, far too high. Short launches in RPBE start each run, seed its spins, and print the charges of r²SCAN+rVV10's orbitals, which they then hold still. Their energies and forces, of which VASP can warn, aren't used. HSE06's exact exchange is on VASP's coarser grid (PRECFOCK = Fast), which by an estimate puts about 1% of such cases off by 0.02 to 0.05 eV, or over 10% of a small value.", "search": "Paths were searched with the potential PET-MAD (PET-MAD-S 1.6, learned from r²SCAN without spin), with D3(BJ) added. From 12 choices of reacting atoms it relaxed 101 poses with the bonds half made, tried to climb from 16 of them to saddles, and drove the bonds from 10 other starts, and found 26 paths, repeats included. The choices were of these sorts: with only F drawn to In; with only F drawn to Ga; with F drawn to In and C to As; with F drawn to Ga and C to As; with F drawn to In and C to Ga; with F drawn to Ga and C to In. 5 of the lowest paths were then tried in DFT. The record gives one that runs downhill from the gas if there is one, and otherwise the lowest, preferring those without side reactions. Each saddle has a negative curvature in DFT, and was followed down on both sides. A lower path, or another reaction altogether, may exist. Any barrier between the gas and the path's start wasn't searched for in DFT. Beside those counts, a second search from 40 new starts, with another learned potential, offered DFT two further paths. The path that is given came from it. The lowest product was sought from poses of the whole gas, and then by 193 relaxations in another learned potential, with the fragments set down at random sites or as in like cases' products. DFT relaxed 4 of the forms that those searches gave. The times that are listed leave out those searches' runs on the potentials.", "zero_point_terms": "They are harmonic, from the vibrations of 9 atoms at and around the reacting bonds, with all the others held. DFT's are from central differences of 0.03 Å, which soften the turning of an X–H, so that a free H₂'s or HF's reads up to about 200i cm⁻¹. "}, "known_errors": ["This sort of step hasn't been checked against measurements. Where 17 saddles from the same search were set against experiments, mostly for small molecules on silicon and metals, r²SCAN+rVV10's energy from the gas was off by 0.38 eV on average (70% of their mean size), and too low in 16. These checks, and any counts of repeated searches, are from calculations in our DFT code, another code. The quickest 26 of 28 steps that were searched afresh in both codes had the same sort of outcome, though in one a search found only a part of the path. Their r²SCAN+rVV10 barriers and other energies differed by a mean 0.018 eV (under 2%), and by at most 0.05 eV but for two reaction energies (0.13 and 0.28 eV), whose searches probably found different products. The other 2 weren't compared.", "In a random 44 steps with a whole barrier, a harder search from another seed moved that by a mean 0.04 eV (3%), and lowered no highest saddle by over 0.05 eV, but in two it found only a barrier 0.3 or 0.5 eV (5 or 48%) higher. Of eight with a partial or stray path, it lowered one by 1.05 eV (75% of those barriers' mean). Of 11 with no barrier, it gave a saddle in one. ", "Energies are electronic ones, extrapolated to no smearing, with no zero-point, thermal or entropy terms and no spin–orbit coupling. They hold for this slab and coverage, and the slab's size wasn't varied for this case.", "The usual search tries only some starts, at nearby pairs of sites, so for a dissociation it can miss a much easier route, such as an attack from another side or by a farther atom."], "doubts": ["The alloy is modelled as ordered, with alternate cube planes of In and Ga, so that the two alternate along the face's chains."], "reacting_bonds": {"mechanism_searched": "One C–F bond parts. The halves were drawn towards open atoms of the surface, but are free to end anywhere, or to part further.", "site_and_mechanism": "with only F drawn to Ga", "bonds_to_break": ["F65–C61"], "pairs_that_the_search_drew_together": ["Ga55–F65"]}, "outcome": "One saddle was found on the path. The lowest product found with no other bond of the gas parted is another form of CH₃ (on 1 As) + F (on 1 Ga).", "values": [{"quantity": "barrier", "definition": "The energy of the saddle less that of the adsorbed complex. The path itself starts 0.03 eV above the latter, and no barrier between those two was calculated.", "eV": {"r²SCAN+rVV10": 0.65, "HSE06-D3(BJ)": 0.82, "rev-vdW-DF2": 0.64, "RPBE": 0.91}, "agreement": "The slab's 3 methods with dispersion span 0.18 eV, or 28% of r²SCAN+rVV10's value.", "zero_point_term_to_add_eV": {"r²SCAN+rVV10": -0.03}}, {"quantity": "saddle's energy from the gas", "definition": "The energy of the saddle less that of the reactants apart. It's negative where the saddle lies below the gas's level.", "eV": {"r²SCAN+rVV10": 0.17, "HSE06-D3(BJ)": 0.4, "rev-vdW-DF2": 0.28, "RPBE": 0.91}, "agreement": "The slab's 3 methods with dispersion agree on the sign, and span 0.23 eV, or 135% of r²SCAN+rVV10's value. RPBE, without dispersion, has the same sign as r²SCAN+rVV10.", "zero_point_term_to_add_eV": {"r²SCAN+rVV10": -0.01}}, {"quantity": "reverse barrier", "definition": "The energy of the saddle less that of the path's end.", "eV": {"r²SCAN+rVV10": 1.71, "HSE06-D3(BJ)": 1.87, "rev-vdW-DF2": 1.64, "RPBE": 1.83}, "agreement": "The slab's 3 methods with dispersion span 0.23 eV, or 13% of r²SCAN+rVV10's value.", "zero_point_term_to_add_eV": {"r²SCAN+rVV10": 0.0}}, {"quantity": "adsorption energy", "definition": "The energy of the adsorbed complex less that of the reactants apart. It's negative where the gas binds, before it reacts. Only places near the reacting sites were searched.", "eV": {"r²SCAN+rVV10": -0.47, "HSE06-D3(BJ)": -0.42, "rev-vdW-DF2": -0.36, "RPBE": 0.0}, "agreement": "The slab's 3 methods with dispersion agree on the sign, and span 0.11 eV, or 23% of r²SCAN+rVV10's value.", "zero_point_term_to_add_eV": {"r²SCAN+rVV10": 0.02}}, {"quantity": "reaction energy", "definition": "The energy of the path's end less that of the reactants apart. It's negative where the step releases energy. The product is the minimum in which this path ends, and may not be the lowest.", "eV": {"r²SCAN+rVV10": -1.53, "HSE06-D3(BJ)": -1.47, "rev-vdW-DF2": -1.36, "RPBE": -0.91}, "agreement": "The slab's 3 methods with dispersion agree on the sign, and span 0.17 eV, or 11% of r²SCAN+rVV10's value. RPBE, without dispersion, has the same sign as r²SCAN+rVV10.", "zero_point_term_to_add_eV": {"r²SCAN+rVV10": -0.01}}, {"quantity": "reaction energy to the lowest product found", "definition": "The energy of the same bond's splitting, to the lowest product of a separate search over sites and conformers, which a learned potential proposed and DFT relaxed. No path to that product was calculated. This case's series take this value. In it C61 is bonded to H64, H63, H62 and As49; F65 is bonded to Ga55.", "eV": {"r²SCAN+rVV10": -1.69, "HSE06-D3(BJ)": -1.66, "rev-vdW-DF2": -1.5, "RPBE": -1.08}, "agreement": "The slab's 3 methods with dispersion agree on the sign, and span 0.19 eV, or 11% of r²SCAN+rVV10's value. RPBE, without dispersion, has the same sign as r²SCAN+rVV10."}], "rate_constants": {"about": "log₁₀ of rates in s⁻¹ over one saddle at one site, by harmonic transition-state theory. Each takes its method's energies, and r²SCAN+rVV10's quantum vibrations of the atoms that the zero-point terms cover, with those under 50 cm⁻¹ raised to that. The spread is that of the methods with dispersion. It isn't the whole error, since tunnelling, other paths, anharmonic motion and the other atoms' entropy are left out. None is given where a barrier is too low for the theory, or from a molecule that the method binds by under 3kT. They haven't been checked against measurements, and aren't rates of growth or etching.", "tables": [{"of": "From the gas over the saddle. It's for a free site and an ideal gas at 1 Torr, and holds while adsorbed molecules mostly desorb again. None is given where they would mostly fill the site.", "rates": [{"celsius": 25, "log10_per_second": {"r²SCAN+rVV10": -1.6, "HSE06-D3(BJ)": -5.5, "rev-vdW-DF2": -3.3, "RPBE": -14.1}, "spread_in_decades": 3.9}, {"celsius": 250, "log10_per_second": {"r²SCAN+rVV10": -0.2, "HSE06-D3(BJ)": -2.4, "rev-vdW-DF2": -1.2, "RPBE": -7.3}, "spread_in_decades": 2.2}, {"celsius": 600, "log10_per_second": {"r²SCAN+rVV10": 0.8, "HSE06-D3(BJ)": -0.5, "rev-vdW-DF2": 0.2, "RPBE": -3.5}, "spread_in_decades": 1.3}]}, {"of": "From the adsorbed complex over the saddle. The molecule can desorb instead, so this doesn't rank gases by how readily they react.", "rates": [{"celsius": 25, "log10_per_second": {"r²SCAN+rVV10": 0.2, "HSE06-D3(BJ)": -2.7, "rev-vdW-DF2": 0.4, "RPBE": null}, "spread_in_decades": 3.1}, {"celsius": 250, "log10_per_second": {"r²SCAN+rVV10": 4.6, "HSE06-D3(BJ)": 3.0, "rev-vdW-DF2": 4.7, "RPBE": null}, "spread_in_decades": 1.7}, {"celsius": 600, "log10_per_second": {"r²SCAN+rVV10": 7.0, "HSE06-D3(BJ)": 6.0, "rev-vdW-DF2": 7.1, "RPBE": null}, "spread_in_decades": 1.1}]}, {"of": "Backwards from the path's end over the saddle. ", "rates": [{"celsius": 25, "log10_per_second": {"r²SCAN+rVV10": -16.8, "HSE06-D3(BJ)": -19.5, "rev-vdW-DF2": -15.6, "RPBE": -18.8}, "spread_in_decades": 3.9}, {"celsius": 250, "log10_per_second": {"r²SCAN+rVV10": -4.3, "HSE06-D3(BJ)": -5.8, "rev-vdW-DF2": -3.6, "RPBE": -5.5}, "spread_in_decades": 2.2}, {"celsius": 600, "log10_per_second": {"r²SCAN+rVV10": 2.4, "HSE06-D3(BJ)": 1.4, "rev-vdW-DF2": 2.7, "RPBE": 1.7}, "spread_in_decades": 1.3}]}]}, "states": {"about": "All of these are r²SCAN+rVV10's, unless a key names another method. An atom's number is its place in the cell, and a bonded neighbour is any atom within about 1.3 times the sum of the covalent radii, which at a saddle can be a mere contact. Energies count from the surface before the step, with any arriving gas far away. An imaginary wavenumber is from DFT's curvature along a direction that the optimiser's model gave, so its size is roughly a lower limit. Stiff vibrations are the harmonic ones above 1300 cm⁻¹, of the atoms around the reacting bonds alone. A slab's gap and edges are those of the whole thin slab at its k-points, surface states and underside included, so they aren't the material's own. Those points omit Γ, so they can overstate even the slab's gap, and serve only to compare states. Where a molecule has no bound empty level, its LUMO is a state of its box. The dipole is the whole cell's, and is positive where its positive end is on top. Bader's charges are from VASP's smooth valence density, in basins that critic2 found, and in tests lay up to 0.23 e from those of our DFT code (about 6% of Si's, and 10% of H's). ", "in_order": [{"state": "the surface before the step", "is": "a minimum", "bonded_neighbours_Å": {"Ga55": "As58 2.42, As46 2.43, As49 2.43"}, "bader_charges_e": {"Ga55": 0.64}, "gap_eV": {"r²SCAN+rVV10": 1.64, "HSE06-D3(BJ)": 1.97}, "band_edges_from_the_vacuum_eV": {"r²SCAN+rVV10": {"highest_filled": -5.39, "lowest_empty": -3.75}, "HSE06-D3(BJ)": {"highest_filled": -5.54, "lowest_empty": -3.56}}, "dipole_e_Å": 0.0}, {"state": "the arriving gas", "is": "a molecule of CH₃F", "lengths_Å": {"F65–C61": 1.39}, "stiff_vibrations_per_cm": [1467, 1481, 1483, 3018, 3108, 3110], "bonded_neighbours_Å": {"C61": "H64 1.09, H62 1.09, H63 1.09, F65 1.39", "F65": "C61 1.39"}, "bader_charges_e": {"C61": 0.56, "F65": -0.67}, "homo_lumo_gap_eV": {"r²SCAN+rVV10": 8.3, "HSE06-D3(BJ)": 9.04}}, {"state": "the adsorbed complex", "is": "a minimum off the path, the lowest that was found with the gas whole, which may lie at another site", "energy_eV": -0.47, "lengths_Å": {"F65–C61": 1.42, "F65–In52": 2.46, "C61–In52": 3.46}, "stiff_vibrations_per_cm": [1457, 1462, 1466, 3039, 3144, 3155], "bonded_neighbours_Å": {"In52": "F65 2.46, As37 2.59, As49 2.61, As60 2.62", "C61": "H64 1.09, H62 1.09, H63 1.09, F65 1.42", "F65": "C61 1.42, In52 2.46"}, "bader_charges_e": {"In52": 0.84, "C61": 0.51, "F65": -0.69, "sum over the atoms from the gas": -0.02}, "gap_eV": {"r²SCAN+rVV10": 1.64, "HSE06-D3(BJ)": 1.98}, "dipole_e_Å": 0.35, "other_bonds_since_the_reactants": "In52–F65 formed"}, {"state": "the path's start", "is": "a minimum", "energy_eV": -0.44, "lengths_Å": {"F65–C61": 1.42, "Ga55–F65": 2.3}}, {"state": "the saddle", "is": "a saddle", "energy_eV": 0.17, "lengths_Å": {"F65–C61": 1.81, "Ga55–F65": 1.96}, "imaginary_wavenumber_per_cm": 484, "stiff_vibrations_per_cm": [1349, 1389, 3098, 3298, 3308], "bonded_neighbours_Å": {"Ga55": "F65 1.96, As58 2.46, As49 2.46, As46 2.51", "C61": "H64 1.08, H62 1.08, H63 1.08", "F65": "Ga55 1.96"}, "bader_charges_e": {"Ga55": 0.91, "C61": 0.11, "F65": -0.66, "sum over the atoms from the gas": -0.26}, "gap_eV": {"r²SCAN+rVV10": 1.64, "HSE06-D3(BJ)": 1.99}, "dipole_e_Å": 0.08}, {"state": "the path's end", "is": "a minimum", "energy_eV": -1.53, "lengths_Å": {"F65–C61": 3.24, "Ga55–F65": 1.81}, "stiff_vibrations_per_cm": [1442, 1457, 3024, 3124, 3142], "bonded_neighbours_Å": {"Ga55": "F65 1.81, As58 2.47, As49 2.50, As46 2.51", "C61": "H63 1.09, H62 1.09, H64 1.09, As60 1.97", "F65": "Ga55 1.81"}, "bader_charges_e": {"Ga55": 1.04, "C61": -0.28, "F65": -0.76, "sum over the atoms from the gas": -0.9}, "gap_eV": {"r²SCAN+rVV10": 1.63, "HSE06-D3(BJ)": 2.0}, "dipole_e_Å": -0.05, "other_bonds_since_the_reactants": "As60–C61 formed"}]}, "structures": {"about": "Positions in Å of the reacting groups and the atoms that hold them, with the vacuum along +z. The minima and saddles are r²SCAN+rVV10's. The slab is periodic in its plane, so two bonded atoms may be printed a cell apart.", "the path's start": "As46 6.08 1.04 12.65; As49 9.51 2.63 14.78; Ga55 7.13 2.56 14.26; As58 6.13 4.66 15.00; As60 2.74 -0.14 14.95; C61 5.64 1.25 16.97; H62 4.94 2.00 16.62; H63 5.95 1.43 18.00; H64 5.24 0.25 16.84; F65 6.82 1.33 16.17", "the saddle": "As46 6.10 1.09 12.68; As49 9.51 2.67 14.84; Ga55 7.08 2.54 14.47; As58 6.13 4.74 15.00; As60 2.71 -0.21 14.89; C61 4.85 0.96 15.89; H62 4.45 1.88 15.48; H63 4.65 0.73 16.93; H64 5.24 0.19 15.25; F65 6.52 1.63 16.11", "the path's end": "As46 6.12 1.08 12.68; As49 9.49 2.71 14.85; Ga55 7.02 2.44 14.58; As58 6.14 4.70 15.03; As60 2.60 -0.35 14.62; C61 3.40 0.61 16.15; H62 2.95 1.60 16.19; H63 3.18 0.06 17.07; H64 4.48 0.70 16.01; F65 6.55 1.36 15.96"}, "run_times": ["search for the step's paths with the learned potential PET-MAD and D3(BJ) (65 atoms): 699 s on 16 vCPUs (AMD EPYC).", "starts for a second search with the learned potential PET-MAD and D3(BJ) (65 atoms): 215 s on 8 vCPUs (AMD EPYC).", "searches for saddles and their ends with a learned potential, and not DFT (65 atoms): 101 s on one shared H100.", "single points on a second search's paths with the learned potential PET-MAD and D3(BJ) (65 atoms): 41 s on 4 vCPUs (AMD EPYC).", "r²SCAN+rVV10 relaxation in VASP, with the learned potential PET-MAD choosing the steps, 7 runs (60 to 65 atoms): 855 to 1,311 s each on 32 vCPUs (AMD EPYC, Intel Xeon).", "r²SCAN+rVV10 single point in VASP, after a rough start in RPBE, 10 runs (60 to 65 atoms): 1,258 to 2,534 s each on 32 vCPUs (AMD EPYC, Intel Xeon).", "r²SCAN+rVV10 relaxation of a molecule in VASP, with the learned potential PET-MAD choosing the steps (5 atoms): 391 s on 8 vCPUs (AMD EPYC).", "r²SCAN+rVV10 single point of a molecule in VASP, after a rough start in RPBE (5 atoms): 122 s on 8 vCPUs (AMD EPYC).", "r²SCAN+rVV10 search for saddles and their ends in VASP, with the learned potential PET-MAD choosing the steps (65 atoms): 22,286 s on 32 vCPUs (AMD EPYC).", "rev-vdW-DF2 single point in VASP, after a rough start in RPBE, 5 runs (60 to 65 atoms): 671 to 1,228 s each on 32 vCPUs (AMD EPYC, Intel Xeon).", "RPBE single point in VASP, after a rough start in RPBE, 5 runs (60 to 65 atoms): 613 to 984 s each on 32 vCPUs (AMD EPYC, Intel Xeon).", "HSE06-D3(BJ) single point in VASP, after a rough start in RPBE, 5 runs (60 to 65 atoms): 8,792 to 9,972 s each on 32 vCPUs (AMD EPYC, Intel Xeon).", "rev-vdW-DF2 single point of a molecule in VASP, after a rough start in RPBE (5 atoms): 35 s on 8 vCPUs (AMD EPYC).", "RPBE single point of a molecule in VASP, after a rough start in RPBE (5 atoms): 16 s on 8 vCPUs (AMD EPYC).", "HSE06-D3(BJ) single point of a molecule in VASP, after a rough start in RPBE (5 atoms): 29 s on 8 vCPUs (AMD EPYC).", "r²SCAN+rVV10 force constants by finite differences in VASP, 4 runs (60 to 65 atoms): 3,312 to 19,102 s each on 32 vCPUs (AMD EPYC, Intel Xeon).", "r²SCAN+rVV10 force constants by finite differences in VASP (5 atoms): 581 s on 8 vCPUs (AMD EPYC)."]}